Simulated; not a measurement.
{"formula": "C9H10ClN3O5Ru", "space_group": "P-1", "property": "band gap", "method": {"name": "HSE06, without phonons or spin–orbit coupling, but for the values that name the coupling", "program": "dft", "known_error": ""}, "notes": ["If this gap lies between the filled and the empty d levels of Ru, excitations within that shell can absorb light far below it.", "HSE06's band edges were sought on its k-mesh, at points where the ground state's bands lie at or near their edges, and where its own levels pointed to a narrower gap. So a place that symmetry doesn't fix is usually taken from those bands, and is only rough.", "Coordinates of k are in the reciprocal axes of the conventional cell."], "values": {"band_gap_eV": 3.57, "gap_type": "indirect, but nearly direct", "valence_top_at": "zone-boundary point k = (0, 0.5, 0.5)", "conduction_bottom_at": "near k = (0.23, 0.38, 0.07)", "least_direct_gap_eV": 3.59, "least_direct_gap_at": "zone-boundary point k = (0, 0.5, 0.5)", "band_gap_with_spin_orbit_eV": 3.57}, "structure": {"cell": {"a": 6.824, "b": 7.614, "c": 13.694, "alpha": 75.23, "beta": 90.72, "gamma": 65.28}, "sites": [["Ru", "2i", 0.1848, 0.2892, 0.2524], ["C", "2i", 0.0434, 0.7862, 0.4171], ["C", "2i", 0.0691, 0.2926, 0.1285], ["C", "2i", 0.0865, 0.8837, 0.6335], ["C", "2i", 0.1883, 0.561, 0.1874], ["C", "2i", 0.1926, 0.8394, 0.3673], ["C", "2i", 0.2147, 0.6719, 0.6518], ["C", "2i", 0.36, 0.7559, 0.0952], ["C", "2i", 0.4629, 0.1502, 0.2213], ["C", "2i", 0.4374, 0.2876, 0.9554], ["O", "2i", 0.002, 0.2878, 0.0525], ["O", "2i", 0.035, 0.7234, 0.185], ["O", "2i", 0.2396, 0.3601, 0.7172], ["O", "2i", 0.3647, 0.5602, 0.1459], ["O", "2i", 0.367, 0.9315, 0.7997], ["N", "2i", 0.1101, 0.0445, 0.3362], ["N", "2i", 0.1305, 0.0378, 0.584], ["N", "2i", 0.1281, 0.5609, 0.7016], ["H", "2i", 0.0464, 0.641, 0.4509], ["H", "2i", 0.1416, 0.3052, 0.7579], ["H", "2i", 0.2114, 0.8447, 0.041], ["H", "2i", 0.2666, 0.0268, 0.5512], ["H", "2i", 0.3552, 0.8331, 0.153], ["H", "2i", 0.292, 0.3705, 0.8993], ["H", "2i", 0.3505, 0.7443, 0.3518], ["H", "2i", 0.3712, 0.6097, 0.625], ["H", "2i", 0.4309, 0.3746, 1.0084], ["H", "2i", 0.4351, 0.1467, 0.998], ["Cl", "2i", 0.3355, 0.2793, 0.419]], "relaxed_in": "r²SCAN+rVV10", "starting_structure": "a measured one from the Crystallography Open Database"}, "ground_state": {"method": "r²SCAN+rVV10", "program": "dft", "energy_above_hull_meV_per_atom": 245, "band_gap_eV": 2.73, "magnetic_order": "none"}, "notes_on_the_results": {"notes": ["Spin–orbit coupling doesn't change the gap in r²SCAN on this structure, and so is taken not to change HSE06's."]}, "run_times": {"this_property": ["HSE06 single point with band energies (58 atoms, 18 k-points, bands at 8 k-points): 60 s on 32 vCPUs (Intel Xeon).", "r²SCAN single point, 2 runs (58 atoms): 9 s (18 k-points) and 44 s (80 k-points) on 16 vCPUs (Intel Xeon).", "r²SCAN single point with band energies, 2 runs (58 atoms, 18 k-points): 42 s (bands at 62 k-points) and 75 s (bands at 90 k-points) on 16 vCPUs (Intel Xeon).", "r²SCAN+SOC single point with band energies (58 atoms, 18 k-points, with a search for the band edges over many further k-points): 41 s on 16 vCPUs (Intel Xeon).", "Together these used 88 vCPU-minutes.", "Of these, the runs added for a study of the band edges with spin–orbit coupling (methods run: r²SCAN, r²SCAN+SOC) used 56 vCPU-minutes.", "A calculation may also rest on runs that weren't added for it."]}}